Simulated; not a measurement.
{"formula": "RhP", "space_group": "Pnma", "property": "plasma frequency and Fermi velocity", "method": {"name": "r²SCAN", "program": "The DFT code and BoltzTraP2 26.3.1", "known_error": "In our tests on 28 metals, its plasma frequencies missed the measured ones by 13% in the median and were mostly too high, most of all in the magnets Fe and FeSn, at 1.7 and 2.6 times the measured."}, "notes": ["BoltzTraP2 interpolated the bands from 780 irreducible k-points. The sums over the Fermi surface are at 300 K, without spin–orbit coupling. The plasma frequency is Drude's, unscreened. All electrons are taken to have one mean free path λ, which isn't calculated. Correlations that make electrons heavier are left out."], "values": {"plasma_frequency_eV": 3.27, "rms_fermi_velocity_1e5_m_per_s": 3.67, "resistivity_times_mean_free_path_1e-16_ohm_m2": 19.6, "lowest_plasma_frequency_eV": 2.65, "highest_plasma_frequency_eV": 3.84, "resistivity_times_mean_free_path_along_best_axis_1e-16_ohm_m2": 15.1, "resistivity_times_mean_free_path_along_worst_axis_1e-16_ohm_m2": 30.7}, "structure": {"cell": {"a": 5.493, "b": 3.467, "c": 5.851}, "sites": [["Rh", "4c", 0.0074, 0.25, 0.1981], ["P", "4c", 0.306, 0.25, 0.9167]], "relaxed_in": "r²SCAN", "starting_structure": "a calculated one from the Open Quantum Materials Database"}, "ground_state": {"method": "r²SCAN", "program": "dft", "energy_above_hull_meV_per_atom": 104, "magnetic_order": "none"}, "notes_on_the_results": {"notes": ["The plasma frequency is 3.84 eV along c, 3.21 along b and 2.65 along a, with a root mean square of 3.27. On their own k-mesh, these sums have 0.42 states per eV and atom at the Fermi level.", "The resistivity times λ is 15.1 × 10⁻¹⁶ Ω m² along c, 18.4 along b and 30.7 along a, with a harmonic mean of 19.6."]}, "run_times": {"this_property": ["r²SCAN single point with band energies (8 atoms, 400 k-points, bands at 125 k-points): 10 s on 4 vCPUs (Intel Xeon).", "r²SCAN single point with band energies, 4 runs (8 atoms, 400 k-points): from 7 s (bands at 320 k-points) to 9 s (bands at 780 k-points) on 16 vCPUs, summing to 33 s.", "BoltzTraP2, band interpolation and Boltzmann transport, 3 runs (8 atoms, 4 bands): from 4 s (125 irreducible k-points) to 9 s (780 irreducible k-points) on 4 vCPUs (AMD EPYC), summing to 19 s.", "Together these used 11 vCPU-minutes."]}}